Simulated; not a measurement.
{"formula": "GeTe", "space_group": "R3m", "property": "relaxed structure and ground state", "method": {"name": "r²SCAN0", "program": "dft", "in_general": "The crystal is relaxed with density functional theory in a plane-wave PAW code, using r²SCAN0, a hybrid of r²SCAN with a quarter of exact exchange, with spin. DFT starts from a learned potential's guess (PET-MAD or PET-OMat) where that lies near the starting structure, and from the starting structure too where the guess goes far. A few collinear magnetic orders are tried wherever a moment survives, and the relaxation keeps the starting symmetry unless such an order lowers it. All this is at 0 K, for perfectly ordered crystals, without zero-point energy, spin–orbit coupling, a Hubbard U or long-range dispersion forces. Here r²SCAN relaxes each crystal first and searches its magnetic orders. r²SCAN0 then relaxes it again on a coarser k-mesh, and its energy is corrected to the usual mesh by the change that r²SCAN shows between the two. In HSE06, where we tested it, that leaves an error of about 2 meV per atom in an insulator, and up to 20 in a metal. Where both functionals give a crystal no moments and a gap of over 0.15 eV, and r²SCAN shows that the coarser mesh displaces its structure, that is corrected in the same way.", "caveats": ["Here k is in the reciprocal axes of the conventional cell. r²SCAN0 is meant for wide gaps. In our tests, those that it put under 5 eV were 0.8 eV too wide on average.", "Spin–orbit coupling, which is left out, may narrow this gap. In our tests on 257 tellurides, pooled over methods from PBE and r²SCAN to hybrids and G₀W₀, it took 0.2 eV off the gap in the median, and up to 0.6."]}, "structure": {"cell": {"a": 4.153, "c": 11.285}, "sites": [["Ge", "3a", 0, 0, 0], ["Te", "3a", 0, 0, 0.4592]], "relaxed_in": "r²SCAN0", "starting_structure": "a calculated one from the Materials Project", "before_relaxation": {"space_group": "R3m", "cell": {"a": 4.189, "c": 11.037}, "sites": [["Ge", "3a", 0, 0, 0], ["Te", "3a", 0, 0, 0.4634]]}}, "values": {"volume_Å3_per_atom": 28.09, "density_g_per_cm3": 5.92, "formation_energy_eV_per_atom": 0.001, "band_gap_eV": 1.28, "least_direct_gap_eV": 1.74, "magnetic_order": "none"}, "notes_on_the_results": {"notes": ["Relaxed GeTe: space group R3m, 2 atoms in the primitive cell, 28.09 Å³ per atom, 5.92 g/cm³", "Neighbours: Ge has 6 Te (3 at 2.79 and 3 at 3.35 Å) [GeTe₃ trigonal pyramid]. Te has 6 Ge (3 at 2.79 and 3 at 3.35 Å).", "The strongest bonds, judged by their lengths, form layers, and the shortest contact between those is Ge–Te at 3.35 Å. The longer bonds between the layers would make it count as three-dimensional if all were about 0.1 Å shorter, so calling it layered says little about how firmly the layers hold.", "Formation energy: 0.001 eV per atom, from Ge (space group Fd-3m) and trigonal Te (space group P3_121).", "Magnetism: no moments.", "r²SCAN had relaxed the crystal to 27.98 Å³ per atom.", "Band gap (r²SCAN0): 1.28 eV, indirect, from a point near k = (0.15, 0, 0.85) to a point near k = (0.46, 0, 0.51). The least direct gap is 1.74 eV, at a point near k = (0.46, 0, 0.51). Spin–orbit coupling, which is left out, may narrow this gap. In our tests on 257 tellurides, pooled over methods from PBE and r²SCAN to hybrids and G₀W₀, it took 0.2 eV off the gap in the median, and up to 0.6. On this structure r²SCAN's gap is 0.52 eV, and its least direct gap is 0.91 eV. Here k is in the reciprocal axes of the conventional cell. r²SCAN0 is meant for wide gaps. In our tests, those that it put under 5 eV were 0.8 eV too wide on average."]}, "run_times": {"this_calculation": ["r²SCAN single point, 3 runs (2 atoms): from 3 s (196 k-points) to 4 s (784 k-points) on 4 vCPUs (AMD EPYC), summing to 11 s.", "r²SCAN relaxation, 2 runs (2 atoms): 6 s (7×7×7 k-mesh, 7 steps) and 6 s (9×9×9 k-mesh, 6 steps) on 4 vCPUs (AMD EPYC).", "r²SCAN0 relaxation (2 atoms, 196 k-points, 6 steps): 13 s on 16 vCPUs (AMD EPYC).", "r²SCAN single point with band energies, 3 runs (2 atoms, 432 k-points): from 4 s (bands at 56 k-points) to 6 s (bands at 248 k-points) on 4 vCPUs (AMD EPYC), summing to 14 s.", "r²SCAN0 single point (2 atoms, 7×7×7 k-mesh): 10 s on 16 vCPUs (AMD EPYC).", "r²SCAN0 single point with band energies (2 atoms, 7×7×7 k-mesh, bands at 8 k-points): 10 s on 16 vCPUs (AMD EPYC).", "Together these used 11 vCPU-minutes."]}}